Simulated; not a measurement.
{"material": "amorphous Si₇₄H₂₆ at 2.272 g/cm³", "nominal_atomic_percent": {"H": 26.0, "Si": 74.0}, "how_its_cells_were_made": "Learned potentials (NEPs) cooled 6 melts of about 123 atoms (starting temperature 1900 to 2000 K) at 4.1 to 280 K/ps, at the stated density. Of several coolings of each, the amorphous one of lowest energy was annealed by the learned potential PET-MAD. The amorphous ones were 6 from NEP89. VASP, in r²SCAN+rVV10 without spin, then relaxed each glass's atoms at 0 K. Springs hindered gas molecules from forming while it was hot. The density is an input. So fast a quench leaves far more dangling bonds than a real film has, and the composition may really crystallise or unmix.", "cell": "Number 6 of 6. One cell's values scatter about the glass's.", "atoms_in_the_cell": {"H": 32, "Si": 91}, "structure": {"method": "A learned potential's quench, last relaxed in r²SCAN+rVV10 by our DFT code.", "cubic_cell_side_angstrom": 12.367, "positions_angstrom": {"H": [[6.72, 8.56, 0.2], [8.02, 5.79, 4.84], [6.09, 2.42, 9.36], [8.02, 5.81, 6.78], [7.4, 8.96, 7.57], [9.19, 11.81, 7.11], [11.02, 0.83, 7.62], [8.39, 0.4, 2.52], [5.49, 10.22, 3.15], [1.1, 8.1, 9.28], [8.48, 10.39, 6.11], [9.48, 11.87, 4.8], [1.56, 6.08, 10.03], [8.96, 9.11, 11.18], [9.56, 8.89, 7.77], [9.58, 9.13, 5.11], [8.99, 10.91, 10.39], [2.83, 9.56, 0.87], [9.78, 4.92, 6.05], [8.14, 10.57, 0.21], [5.49, 7.74, 1.53], [8.31, 10.46, 3.64], [6.95, 7.82, 3.48], [1.66, 8.67, 7.09], [10.08, 11.17, 0.84], [4.86, 9.35, 7.15], [7.59, 11.16, 8.31], [7.42, 7.52, 5.79], [8.04, 8.3, 1.64], [8.29, 1.54, 4.57], [3.64, 5.17, 4.18], [8.25, 0.63, 0.39]], "Si": [[8.48, 4.18, 9.09], [10.87, 9.91, 0.97], [6.25, 11.59, 8.78], [7.14, 6.67, 11.68], [3.81, 2.11, 2.74], [1.64, 4.96, 9.04], [11.95, 10.73, 6.51], [8.55, 2.49, 7.5], [11.9, 5.95, 12.06], [5.92, 2.63, 1.86], [11.04, 8.88, 7.59], [5.89, 2.55, 11.91], [10.93, 11.67, 4.63], [3.56, 2.87, 4.95], [5.11, 5.08, 7.44], [10.61, 5.11, 8.61], [3.76, 4.05, 9.02], [10.75, 6.76, 10.22], [2.76, 11.01, 8.76], [12.16, 3.53, 9.32], [6.74, 10.07, 0.24], [10.52, 2.71, 2.75], [4.28, 11.78, 5.34], [1.91, 2.83, 11.94], [2.83, 0.99, 6.1], [5.54, 1.39, 8.42], [9.72, 12.19, 10.2], [1.05, 4.87, 3.09], [3.9, 0.17, 1.41], [5.67, 11.15, 1.98], [3.74, 6.95, 7.12], [11.99, 11.84, 10.33], [2.02, 3.21, 1.81], [12.31, 2.76, 5.96], [10.82, 6.29, 4.88], [0.61, 1.38, 1.96], [9.19, 1.35, 11.85], [12.36, 9.88, 11.5], [2.14, 9.07, 12.01], [11.15, 4.9, 3.07], [11.63, 6.63, 7.0], [7.22, 5.81, 8.05], [6.41, 0.13, 4.88], [3.63, 9.51, 10.29], [9.61, 0.53, 8.02], [3.62, 5.74, 0.01], [10.07, 8.24, 4.03], [3.04, 0.51, 10.11], [8.05, 3.31, 11.25], [4.38, 8.01, 5.15], [1.81, 0.55, 4.03], [11.1, 2.06, 0.59], [8.29, 5.03, 0.46], [7.08, 8.05, 8.7], [6.93, 0.64, 2.68], [1.58, 10.76, 3.13], [0.64, 11.87, 8.22], [11.89, 1.34, 4.16], [1.62, 4.25, 5.27], [6.6, 1.85, 6.46], [4.6, 10.8, 7.38], [7.57, 10.47, 4.94], [12.15, 3.68, 11.62], [5.59, 3.75, 5.63], [6.64, 8.34, 4.84], [5.03, 6.34, 1.73], [1.6, 6.91, 0.29], [1.73, 11.87, 1.13], [8.83, 2.87, 4.22], [7.3, 4.61, 4.29], [5.15, 6.22, 10.7], [6.71, 4.78, 2.12], [10.08, 3.44, 6.06], [1.57, 5.95, 6.96], [3.16, 1.92, 8.3], [3.17, 9.91, 4.56], [12.07, 8.52, 9.62], [1.29, 9.36, 5.82], [11.75, 10.04, 3.13], [4.73, 7.85, 9.12], [0.19, 7.96, 4.23], [0.78, 1.87, 7.97], [1.21, 0.62, 11.52], [4.79, 0.52, 11.62], [10.24, 6.01, 1.27], [3.97, 3.72, 11.3], [9.52, 8.17, 1.77], [5.51, 10.83, 10.85], [1.64, 7.04, 2.63], [8.65, 7.86, 10.43], [3.7, 6.53, 3.56]]}}, "density": {"method": "It's an input.", "g_per_cm3": 2.27}, "pressure": {"method": "The static pressure at that density, in r²SCAN+rVV10 by our DFT code.", "known_error": "It was within 1.5 GPa of VASP's in 19 films. It depends on the quench, and isn't a prediction of a deposited film's stress.", "gpa": 5.4}, "thermal_conductivity": {"method": "Calculated by the harmonic theory of Allen and Feldman, in r²SCAN+rVV10 without spin, by our plane-wave PAW DFT code. That relaxed the cell's atoms again at its volume, to 0.003 eV/Å, and found its force constants by perturbation theory, at 500 eV and the k-point (¼, ¼, ¼). They were interpolated to 4×4×4 wavevectors. The long-ranged forces of the Born charges are left out in this cell, where the filled and empty levels at that k-point, which may be a defect's, lie within 0.5 eV, and the levels there are smeared by 0.05 eV. A mode's diffusivity sums its couplings to the others by the heat flux, and we gave that sum's delta function a Gaussian's standard deviation of 1.1 meV, which is four spacings of the lower half of the modes. The modes have Bose–Einstein statistics, and the structure is frozen at every temperature. Anharmonicity, the long free paths of sound waves, any electrons' heat and a film's interfaces are left out.", "known_error": "It failed its check, and can read far too low. For 17 films of silicon nitride, silicon and carbon at room temperature, it gave a median 0.7 of the measured value, and 0.4 to 1.0 for eight in ten. It told them apart no better than one constant does. Hydrogenated silicon came out at a third of the measured value, and a bulk diamond-like carbon at under a tenth. Three carbon films read 0.8 to 1.5 at room temperature, and 0.4 to 0.9 at 100 K.", "cautions": ["Some of these results are doubtful; see the notes after them."], "at_300_k_w_per_m_k": 0.593, "along_x_y_and_z_at_300_k_w_per_m_k": [0.572, 0.565, 0.642], "by_temperature_w_per_m_k": {"100 K": 0.36, "150 K": 0.463, "200 K": 0.526, "250 K": 0.567, "300 K": 0.593, "400 K": 0.624, "500 K": 0.64, "600 K": 0.649}, "notes_on_the_results": {"cautions": ["In this cell, halving or doubling the Gaussian changes the value at 100 K by 11%."]}}, "run_times": ["r²SCAN+rVV10 relaxation, perturbation theory and Allen–Feldman sums in our DFT code (123 atoms): 1,192 s on 16 vCPUs (AMD EPYC)."]}